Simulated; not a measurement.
{"formula": "Sc6IrAs2", "space_group": "P-62m", "property": "plasma frequency and Fermi velocity", "method": {"name": "r²SCAN", "program": "The DFT code and BoltzTraP2 26.3.1", "known_error": "In our tests on 28 metals, its plasma frequencies missed the measured ones by 13% in the median and were mostly too high, most of all in the magnets Fe and FeSn, at 1.7 and 2.6 times the measured."}, "notes": ["BoltzTraP2 interpolated the bands from 108 irreducible k-points. The sums over the Fermi surface are at 300 K, without spin–orbit coupling. The plasma frequency is Drude's, unscreened. All electrons are taken to have one mean free path λ, which isn't calculated. Correlations that make electrons heavier are left out.", "These are the figures of the magnetic order that is given, and can change much with that order.", "The remaining notes are on the crystal's structure and ground state.", "r²SCAN can give a metal moments that are too large, or that the real one lacks, and can choose the wrong order."], "structure": {"cell": {"a": 7.368, "c": 3.877}, "sites": [["Sc", "3f", 0.4056, 0, 0], ["Sc", "3g", 0.7507, 0, 0.5], ["Ir", "1a", 0, 0, 0], ["As", "2d", "1/3", "2/3", 0.5]], "relaxed_in": "r²SCAN", "starting_structure": "a calculated one from the Alexandria database"}, "values": {"plasma_frequency_eV": 2.04, "rms_fermi_velocity_1e5_m_per_s": 2.62, "resistivity_times_mean_free_path_1e-16_ohm_m2": 32.2, "lowest_plasma_frequency_eV": 1.41, "highest_plasma_frequency_eV": 2.92, "resistivity_times_mean_free_path_along_best_axis_1e-16_ohm_m2": 15.9, "resistivity_times_mean_free_path_along_worst_axis_1e-16_ohm_m2": 66.1, "spin_polarisation_of_current_percent": 39}, "ground_state": {"method": "r²SCAN", "program": "dft", "energy_above_hull_meV_per_atom": 33, "magnetic_order": "ferromagnetic"}, "notes_on_the_results": {"notes": ["The plasma frequency is 1.41 eV in the ab plane and 2.92 along c, with a root mean square of 2.04.", "The resistivity times λ is 66.1 × 10⁻¹⁶ Ω m² in the ab plane and 15.9 along c, with a harmonic mean of 32.2.", "The mean plasma frequency is 1.71 eV for the majority spin and 1.12 eV for the minority spin, which add in squares. In these sums the two spins have 0.31 and 0.16 states per eV and atom, with root-mean-square velocities of 2.69 and 2.47 × 10⁵ m/s. With one relaxation time, the current's spin polarisation is 39%, in favour of the majority spin."]}, "run_times": {"this_property": ["r²SCAN single point with band energies, 3 runs (9 atoms, 624 k-points, spin-polarised): from 23 s (bands at 56 k-points) to 59 s (bands at 320 k-points) on 16 vCPUs (AMD EPYC), summing to 1.9 min.", "BoltzTraP2, band interpolation and Boltzmann transport, 2 runs (9 atoms, 13 bands): 4 s (108 irreducible k-points) and 6 s (56 irreducible k-points) on 4 vCPUs (AMD EPYC).", "Together these used 30 vCPU-minutes."]}}